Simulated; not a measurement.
{"film": "CoSi", "face": "CoSi(100)", "precursor": "Co(tmeda)Cl2", "co_reactants": ["SiH2I2"], "abbreviations": {"tmeda": "tetramethylethylenediamine, C6H16N2"}, "about": "A calculated cycle of thermal atomic layer deposition (ALD), in growth on one face of the film itself, so it says nothing of nucleation on another material. Its values are calculated, and use a measurement only where they say so. The precursor and the process may never have been tried, and volatility wasn't calculated. * marks an adsorbed species, (g) a gas and (s) a solid. Formulas show which atoms are joined, and no multiple bonds.", "caveat": "In rev-vdW-DF2's tests of this slab with Cl, CO and an adatom, a finer k-mesh than the energies' moved an energy of adsorption by up to 0.008 eV (0.5%), a wider cell (where the site was the same) by 0.005 eV (0.3%), and more held layers by 0.01 eV (0.7%), where the percentages are of those energies' mean size. The clean slab has no moment in rev-vdW-DF2, but r²SCAN+rVV10 has a magnetic state that is 20 meV an atom lower, which isn't used.", "series": ["Thermal ALD on CoSi(100) with SiH2I2, in which the metal's precursor changes", "Thermal ALD on CoSi(100) from Co(tmeda)Cl2, in which the co-reactant changes", "Thermal ALD from Co(tmeda)Cl2 and SiH2I2, in which the film or its face changes"], "conditions": "Co(tmeda)Cl2 at 10 Pa for 2 s, then SiH2I2 at 100 Pa for 10 s, each followed by 5 s in vacuum.", "method": {"slab": "The slab was cut from the crystal at rev-vdW-DF2's lattice (a = 4.419 Å), and is 7.5 Å thick, with its lowest 50% of atoms held and Co and Si outermost. In rev-vdW-DF2 it had the lowest surface energy, by only 1 to 3%, of 29 endings of 6 low-index faces that aren't polar, each in its smallest cell, at chemical potentials midway between those of the film's equilibria with its two neighbouring solids.", "dft": "Plane-wave PAW DFT in our DFT code. Each adsorbed fragment and each step was calculated alone on a slab about 11 to 14 Å wide. Learned potentials proposed poses and paths, and rev-vdW-DF2 gave the structures and the adsorbates' harmonic vibrations. r²SCAN+rVV10, optB88-vdW and RPBE are single points on those. optB88-vdW is close kin to rev-vdW-DF2, so their agreement shows little. RPBE has no dispersion, and can leave a molecule unbound on those structures, which acts as a false barrier to its landing, so its kinetics means little for bulky precursors. r²SCAN+rVV10 would make this slab a magnet, so for states with a moment it ran without spin, and rev-vdW-DF2's change with spin was added. ", "network": "The steps were listed by rule: the loss of each ligand, the scissions of small fragments, chosen transfers of H and of ligands, and the ways to volatile products. A step outside that list may be faster. A metal complex or silane that any of our cycles doses is taken only in the pose in which it lands, even where a step makes it on the face. Some have a form that is lower by 0.2 to about 2 eV, so such a step can be far too slow. A larger ligand breaks down only by the one or two routes that a rough search with the learned potential PET-MAD found easiest, and takes H in one order. That choice matters: for one Ru precursor, adding other cycles' carbon fragments cut the growth 7 to 600 times, and the precursor's own deposition thousands of times.", "rates": "Harmonic transition-state theory, on the adsorbates' own modes less a saddle's lowest, with those under 50 cm⁻¹ raised to that, and ideal gases with their full entropy. There's no tunnelling, and equivalent paths count once. Diffusion and a molecule's landing in its adsorbed state are assumed to have no barrier. An atom joins or leaves a solid, with no barrier, as a bare adatom. On a flat face a lone one usually lies well above the solid, so the last ligand may leave more easily at a real step or island. A metal atom can also do so with one of the face's O, as at a kink, and in a further run with one halogen. Either can give etching, which may or may not be real. Where DFT's layers of a compound film's own elements, or of Al or Zn, gather into islands, atoms also pass straight between those and the solids, which can speed etching as well as growth, though a step's values are a lone adatom's. Other atoms first have to leave theirs.", "simulation": "Our own mean-field rate equations, with 15 sites a nm² and nothing fitted to measurements, ran from the clean face for up to 100 cycles. Residues can go on building up for thousands, so even a growth that isn't marked as still changing may later fall, or stop. By-products never return, one with a metal, Si or B but no C or H leaves no faster than its vapour pressure in that functional allows (where it isn't also a reactant, and the calculated solids and 100 Pa of O2 can make it up; RPBE's is often many powers of ten above the others', and can give false etching), and the face keeps its structure. In a cycle, residues stay on top and block the face, and a solid that their chemical potentials favour is only noted. The precursor was also run by itself, on the steps that all its cycles on this face share, and once more with its metal's carbides, nitrides, oxides and phosphides free to grow and one atomic layer of the film within reach. Any carbon of its own can also become graphite, with no barrier, in a third such run, and in no other. In those three its own O, and its N except on a nitride, are crowded as its other fragments are. No other solid has a surface of its own, so the model can miss the growth of an oxide that ends a real window. The cycles ended sooner only where they repeated exactly, or were very slow to integrate. Any others are marked as still changing if their deposit varied by over 5% plus 0.005 atoms a nm² in the last 30, unless they swing. A swing's mean can depend on the time steps. The metal and each calculated compound of the film's two elements can grow, with no barrier to nucleation or to mixing, though a bare metal atom reaches a compound only through its pure solid, and one atomic layer of the earlier film can react in each cycle, or in the whole of a reactant's run by itself. Many windows rest on that depth. Si or B that nothing takes up stays adsorbed, so its dose limits itself by assumption. Bare foreign adatoms that are under 1e-20 a site name no solid, unless the face also holds islands of them, or bare carbon chains.", "crowding": "A fragment's binding weakens as in DFT's layers of it, or of one with the same two or more atoms other than H, and steeply beyond the densest, which a small cell can make too sharp for a large ligand. Any other, and NH3, is raised by the layer's spreading pressure times its van der Waals footprint, and if it's volatile by at most its binding. Any attraction in DFT's layers is left out, unless single atoms gather into islands. A gas with a calculated vapour pressure counts as volatile above 1e-4 Pa, a sharp switch that can itself start or stop the growth. Only this cycle's own layers lend their curves, so another cycle on this face may crowd the same fragment differently. A molecule that may lie on top of the layer takes almost no room, so one that evaporates slowly can pile up past a layer. A metal complex's saddle is raised as its reactants are, and any other by the mean of its two sides. There are no hydrogen bonds between unlike species, so NH3 and H2O are hindered too much. In 5678 of our rev-vdW-DF2 calculations of a fragment or a saddle in a layer of another, made after this rule was chosen, the mean rise was 0.52 eV, and 0.80 eV by this rule, whose mean error was 0.50 eV (77% of the rises' mean size). 40% of those layers were of O, CO, Cl or F, and 75% on pure metals. A full layer can jam, since a step's products need their whole size in it, which can give a false lack of growth. Growth can be very sensitive to those sizes: making one residue 7% smaller cut one cycle's a hundredfold, and giving fragments that differ only in H their own sizes, in place of one, moved some onsets by over 200 K, in several functionals alike. The model also assumes that H crowds only H, that bare metal atoms crowd only each other, that a co-reactant's own O, N, halogen, Si, B, Al or Zn species crowd only each other (but for O beside a halide or oxide precursor), and that all the rest crowd each other. In DFT's layers those groups do crowd each other. The assumption stands in for a real layer's defects and for reactions on top of it, so the groups' amounts can add up to more than a real face holds. One further run has a single group. Where a layer was calculated in two cells, and its lone fragment binds more strongly in the wider one than in the narrower, that gain is left out, as is any smaller repulsion."}, "checks_against_measurements": ["This model missed our pass mark against published processes (70% of each outcome right, and temperatures within 50 K, better than guessing their median and 75% in order). So did an earlier version, whose cases guided its changes. It ran at its own doses, on flat faces, and is fitted to no case, but wasn't built blind to any. Growth counted, self-limited or not, at any temperature that the paper tried, unless one foreign solid stayed favoured. The figures are rev-vdW-DF2's. Its new cases are too few for a pass. Of 6 processes that grew the metal, it grew it in 3, but all of those are just old cases with one more dose. In 6 that grew an oxide or a nitride, it grew no metal, but nothing else either. For 7 precursors, its temperatures of decomposition were a mean 219 K from the published ones (42% of the absolute temperature; +162 K with its sign), or 120 K (23%; +40 K) if their carbon can become graphite, against 85 K for guessing their median. Many of the published ones are only upper bounds, and one is disputed. On the old cases, which are no test of the changes, it grew the metal in 19 of the 24 that did (RPBE in 4, and rev-vdW-DF2 in 2 if every adsorbate crowds every other), and wrongly in 3 of the 11 that didn't. It was off by 78 K (16%; +58 K) in 18 lowest reported temperatures of growth, against 47 K for guessing, and by 267 K (50%; +255 K) in 8 of decomposition, or 126 K (24%; +37 K) with graphite, against 86 K. Temperatures outside 50 to 650 °C count as those ends, and without graphite 9 of the 15 precursors didn't decompose below 650 °C. Most of the processes that grew the metal burn the ligands of Ru, Rh or Ir, and none confirms the model's growth from a chloride, or of a silicide or an aluminide.", "Against the tabulated enthalpies of 26 whole reactions of 12 precursors (halides, carbonyls and RuO₄), for each molecule of precursor, the mean absolute error was 1.57 eV (47% of the mean size) in rev-vdW-DF2, 1.59 (47%) in r²SCAN+rVV10, 1.94 (57%) in optB88-vdW and 1.76 (52%) in RPBE. Every one was too far uphill in every method, so the methods' spread doesn't show this error. VASP repeated three of them in all but RPBE, and was a further 0.05 to 0.36 eV uphill (2% to 13% of the error). In rev-vdW-DF2, 93 differences between them of over 0.3 eV (5.1 on average) were 15% off, and 95% had the right sign. So rev-vdW-DF2 missed our pass mark (0.5 eV and 15%). For 3 that burn two precursors' ligands, the mean absolute error was 5.53 eV (8.9% of the mean size) in rev-vdW-DF2, 4.46 (7.1%) in r²SCAN+rVV10, 5.67 (9.1%) in optB88-vdW and 4.88 (7.8%) in RPBE. So rev-vdW-DF2 missed our pass mark (the same).", "Against 15 barriers of small molecules on Ru, Rh, Ir and NiAl, derived from measurements (three are those of functionals that match molecular beams, one of them RPBE), the mean absolute error was 0.41 eV (46% of the mean size) in rev-vdW-DF2, 0.50 (55%) in r²SCAN+rVV10, 0.35 (39%) in optB88-vdW and 0.16 (18%) in RPBE. On average rev-vdW-DF2 put the 7 from the gas 0.56 eV (77%) too low, the 5 splittings on the surface 0.29 eV (31%) too low and the 3 recombinations 0.28 eV (22%) too high. In rev-vdW-DF2, 29 differences between them of over 0.2 eV (0.87 on average) were 58% off, and 86% had the right sign. So rev-vdW-DF2 missed our pass mark (0.2 eV and 25%, with differences under 50% off and 85% right in sign). RPBE met it. Trends between faces are barely tested. No measured case had a halogen, a precursor or a large ligand, or was on Mo or a silicide.", "Against 9 binding energies of H, O and small molecules on Ru, Rh and Ir, derived from measurements, the mean absolute error was 0.33 eV (29% of the mean size) in rev-vdW-DF2, 0.49 (43%) in r²SCAN+rVV10, 0.33 (29%) in optB88-vdW and 0.29 (25%) in RPBE. In rev-vdW-DF2, all of them were too strong. RPBE's error is mostly that of NH₃ and two alkanes, which it binds too weakly or not at all. In rev-vdW-DF2, 7 differences between them of over 0.2 eV (0.61 on average) were 25% off, and 100% had the right sign. So rev-vdW-DF2 missed our pass mark (0.2 eV and 25%, with differences under 50% off and 85% right in sign). Trends between faces are barely tested. No measured case had a halogen, a precursor or a large ligand, or was on Mo or a compound."], "this_network": {"fragments": 102, "steps": {"with a saddle": 146, "with no saddle on their lowest proposed path": 3, "with an estimated top": 3, "dropped, since a fragment of theirs falls apart by itself": 3}, "layers": 19}, "how_steps_are_given": "Each functional's list is the reaction energy and the barrier (electronic, in eV), and log10 of the rate constant per second at 200, 300 and 400 °C. All are for the bare face, and count from reactants that lie apart, so crowding changes them. A rate is the constant times each reactant's coverage, and a landing's is for one site at its dose's pressure. The bonds and the prefactor are rev-vdW-DF2's, and the prefactor goes with the electronic barrier at 300 °C. The lists of fastest steps rank only scissions, chosen transfers and desorption, and not additions or most other reverse steps, which may be faster.", "cycle": {"simulation": "rev-vdW-DF2's at 275 °C", "outcome": "self-limited growth, off the film's composition; a dose converts or removes nearly all of the main solid within reach, so the amounts may depend on that assumed depth", "its last cycle's balance for each Co atom, to two figures, without traces but with side reactions, which an endless supply of gas can make huge": "Co(tmeda)Cl2(g) + 1100 SiH2I2(g) → CoSi2(s) + 0.96 tmeda(g) + 0.24 SiClI3(g) + 2.4 SiI4(g) + 0.4 SiHCl3(g) + 0.24 SiCl2(g) + 0.068 C2H4(g) + 1100 SiI2(g) + 0.075 HCN(g) + 1100 H2(g) + 0.089 I2(g) + 0.05 HCl(g)", "doubt": "For its gases to leave at 275 °C, the model's crowding has to weaken their binding: SiI2's by at least 1.5 eV and SiI4's by at least 1.5 eV. On a real face they may stay, or react in another way.", "route": "One closed route along that cycle's net flows, for one unit of CoSi2. Others run beside it, so its net reaction needn't be the balance.", "net": {"reaction": "Co(tmeda)Cl2(g) + 16/3 SiH2I2(g) → CoSi2(s) + tmeda(g) + 8/3 SiI4(g) + 2/3 SiHCl3(g) + 5 H2(g)", "electronic energy, and free energy at 200, 300 and 400 °C with each gas at 1 bar, in eV": {"rev-vdW-DF2": [-2.8, -4.05, -4.27, -4.49], "r²SCAN+rVV10": [-1.7, -2.95, -3.17, -3.39], "optB88-vdW": [-2.26, -3.52, -3.73, -3.96], "RPBE": [-1.84, -3.1, -3.31, -3.53]}, "agreement": "The functionals agree on the sign at 300 °C, where they differ by up to 1.10 eV, or 30% of its mean size.", "by_other_methods": {"about": "Enthalpy at 298 K, partly from measurement. The gases and the solid's free atoms are in each method, in Gaussians, with rev-vdW-DF2's vibrations. The atoms condense by their elements' measured enthalpies of sublimation (CRC Handbook, 2000), and a compound forms from its elements in rev-vdW-DF2. It has no spin–orbit coupling, whose lowering of a heavy atom would put deposition further downhill. No rate or simulation uses it. Against the tabulated enthalpies of 12 reductions of gaseous halides and oxides by H₂, the mean absolute error was 0.46 eV (20% of the mean size) in ωB97M-V, 0.55 (23%) in ωB97M(2) and 0.35 (15%) in CCSD(T). So ωB97M-V missed our pass mark (0.5 eV and 15%). On the 26 reactions by which the slabs' methods were checked, the mean absolute error was 0.72 eV (21% of the mean size) in ωB97M-V, 0.85 (25%) in ωB97M(2) and 0.32 (9.4%) in CCSD(T). On the 3 that burn ligands, the mean absolute error was 1.68 eV (2.7% of the mean size) in ωB97M-V, 1.68 (2.7%) in ωB97M(2) and 0.32 (2.1%) in CCSD(T) (on the 1 that gave a value). No scored case had Rh or Ir. The double hybrid ωB97M(2) can break down on Ni and Co complexes: it gives 4.0 eV for Ni(CO)4 → Ni + 4 CO, over twice CCSD(T)'s 1.9. No scored case had Co.", "enthalpy_at_25_°C_eV": {"ωB97M-V": -1.85, "ωB97M(2)": -1.77}}}, "doses": [{"dose": "Co(tmeda)Cl2", "sum": "Co(tmeda)Cl2(g) + 5/3 Si* → CoSi(s) + tmeda(g) + 2/3 SiCl3*", "steps": [{"step": "Co(tmeda)Cl2(g) → Co(tmeda)Cl2*", "rev-vdW-DF2": [-3.72, 0.0, 3.7, 3.7, 3.6], "r²SCAN+rVV10": [-3.18, 0.0, 3.7, 3.7, 3.6], "optB88-vdW": [-3.66, 0.0, 3.7, 3.7, 3.6], "RPBE": [-1.14, 0.0, 3.7, 3.7, 3.6]}, {"step": "Co(tmeda)Cl2* → CoCl2* + tmeda*", "note": "Its lowest proposed path only rose, with no saddle, so the barrier is a lower bound for that path.", "rev-vdW-DF2": [-0.19, 0.11, 12.3, 12.5, 12.6], "r²SCAN+rVV10": [-0.17, 0.16, 11.8, 12.0, 12.2], "optB88-vdW": [-0.14, 0.1, 12.5, 12.6, 12.7], "RPBE": [-0.18, 0.0, 13.0, 13.1, 13.1], "log10_prefactor": 13.5}, {"step": "tmeda* → tmeda(g)", "rev-vdW-DF2": [2.02, 2.02, -0.6, 2.9, 5.3], "r²SCAN+rVV10": [2.29, 2.29, -3.5, 0.5, 3.3], "optB88-vdW": [2.11, 2.11, -1.5, 2.1, 4.7], "RPBE": [0.14, 0.14, 13.0, 13.1, 13.1], "log10_prefactor": 20.7}, {"step": "CoCl2* → CoCl* + Cl*", "rev-vdW-DF2": [0.65, 6.1, 7.3, 8.1], "r²SCAN+rVV10": [0.59, 0.76, 4.9, 6.3, 7.3], "optB88-vdW": [0.45, 0.64, 6.2, 7.4, 8.2], "RPBE": [0.29, 0.5, 7.6, 8.5, 9.2], "bonds_at_the_saddle": "Co–Cl 3.15 Å", "log10_prefactor": 13.0}, {"step": "CoCl* → Co* + Cl*", "rev-vdW-DF2": [0.78, 0.8, 4.3, 5.8, 6.8], "r²SCAN+rVV10": [0.9, 0.92, 3.1, 4.7, 5.9], "optB88-vdW": [0.78, 0.79, 4.4, 5.8, 6.9], "RPBE": [0.73, 0.74, 4.9, 6.3, 7.2], "bonds_at_the_saddle": "Co–Cl 3.19 Å", "log10_prefactor": 12.8}, {"step": "Co* → Co(s)", "note": "r²SCAN+rVV10's energy is left out, since the adatom's borrowed change with spin wouldn't cancel against the solid's own. That functional's simulation still uses it.", "reaction_energy_eV": {"rev-vdW-DF2": -1.12, "optB88-vdW": -1.08, "RPBE": -0.96}}, {"step": "1/2 Co(s) + Si* → 1/2 CoSi2(s)", "times": "2", "reaction_energy_eV": {"rev-vdW-DF2": -0.59, "r²SCAN+rVV10": -0.55, "optB88-vdW": -0.58, "RPBE": -0.57}}, {"step": "CoSi2(s) → CoSi(s) + Si*", "reaction_energy_eV": {"rev-vdW-DF2": 0.09, "r²SCAN+rVV10": 0.16, "optB88-vdW": 0.17, "RPBE": 0.09}}, {"step": "Cl* + Si* → SiCl*", "times": "2/3", "rev-vdW-DF2": [-0.03, 0.06, 11.9, 12.1, 12.1], "r²SCAN+rVV10": [0.03, 0.13, 11.2, 11.4, 11.6], "optB88-vdW": [-0.04, 0.05, 12.0, 12.1, 12.2], "RPBE": [0.03, 0.12, 11.3, 11.5, 11.7], "bonds_at_the_saddle": "Si–Cl 3.07 Å", "log10_prefactor": 12.6}, {"step": "SiCl* + Cl* → SiCl2*", "times": "2/3", "rev-vdW-DF2": [0.06, 0.29, 9.2, 9.8, 10.2], "r²SCAN+rVV10": [-0.01, 0.22, 10.1, 10.5, 10.8], "optB88-vdW": [0.06, 0.28, 9.3, 9.9, 10.2], "RPBE": [0.01, 0.2, 10.2, 10.6, 10.9], "bonds_at_the_saddle": "Cl–Si 3.58 Å", "log10_prefactor": 12.4}, {"step": "SiCl2* + Cl* → SiCl3*", "times": "2/3", "rev-vdW-DF2": [-0.05, 0.07, 12.1, 12.2, 12.3], "r²SCAN+rVV10": [0.08, 0.17, 11.0, 11.3, 11.5], "optB88-vdW": [-0.19, 0.0, 13.0, 13.1, 13.1], "RPBE": [-0.22, 0.0, 13.0, 13.1, 13.1], "bonds_at_the_saddle": "Cl–Si 2.69 Å", "log10_prefactor": 12.8}]}, {"dose": "SiH2I2", "sum": "CoSi(s) + 2/3 SiCl3* + 16/3 SiH2I2(g) → CoSi2(s) + 8/3 SiI4(g) + 2/3 SiHCl3(g) + 5 H2(g) + 5/3 Si*", "steps": [{"step": "SiH2I2(g) → SiH2I2*", "times": "16/3", "rev-vdW-DF2": [-2.5, 0.0, 4.7, 4.6, 4.6], "r²SCAN+rVV10": [-2.73, 0.0, 4.7, 4.6, 4.6], "optB88-vdW": [-2.39, 0.0, 4.7, 4.6, 4.6], "RPBE": [-1.22, 0.0, 4.7, 4.6, 4.6]}, {"step": "SiH2I2* → SiHI2* + H*, with no saddle by assumption", "times": "16/3", "note": "Many starts of SiH2I2* fell apart as they relaxed on the learned potential PET-MAD, so the simulation lets it split and rejoin with no saddle, beside any path that has one. DFT didn't test that.", "reaction_energy_eV": {"rev-vdW-DF2": -0.23, "r²SCAN+rVV10": -0.28, "optB88-vdW": -0.1, "RPBE": -0.15}}, {"step": "SiHI2* → SiI2* + H*", "times": "16/3", "rev-vdW-DF2": [-0.05, 0.02, 13.0, 13.0, 13.1], "r²SCAN+rVV10": [0.01, 0.05, 12.7, 12.8, 12.9], "optB88-vdW": [-0.08, 0.03, 13.0, 13.0, 13.0], "RPBE": [-0.06, 0.03, 12.9, 12.9, 13.0], "bonds_at_the_saddle": "Si–H 2.20 Å", "log10_prefactor": 13.2}, {"step": "SiCl3* + H* → SiHCl3*", "times": "2/3", "note": "In DFT further bonds parted beyond its top.", "rev-vdW-DF2": [7.7, 8.7, 9.3], "r²SCAN+rVV10": [0.49, 0.49, 7.4, 8.4, 9.2], "optB88-vdW": [0.45, 0.6, 6.5, 7.6, 8.4], "RPBE": [0.65, 0.68, 5.5, 6.8, 7.7], "bonds_at_the_saddle": "Si–H 2.49 Å", "log10_prefactor": 12.8}, {"step": "SiHCl3* → SiHCl3(g)", "times": "2/3", "rev-vdW-DF2": [4.6, 6.6, 8.0], "r²SCAN+rVV10": [1.27, 1.27, 3.8, 6.0, 7.5], "optB88-vdW": [1.19, 1.19, 4.6, 6.6, 8.0], "RPBE": [-0.01, 0.0, 13.0, 13.1, 13.1], "log10_prefactor": 17.1}, {"step": "SiI2* → SiI* + I*", "times": "8/3", "rev-vdW-DF2": [0.05, 0.17, 10.7, 11.0, 11.2], "r²SCAN+rVV10": [0.06, 0.26, 9.7, 10.2, 10.5], "optB88-vdW": [0.02, 0.14, 11.0, 11.3, 11.5], "RPBE": [-0.04, 0.17, 10.7, 11.0, 11.2], "bonds_at_the_saddle": "Si–I 3.30 Å", "log10_prefactor": 12.5}, {"step": "SiI* → Si* + I*", "times": "8/3", "rev-vdW-DF2": [0.16, 0.19, 10.3, 10.7, 10.9], "r²SCAN+rVV10": [0.12, 0.2, 10.2, 10.6, 10.8], "optB88-vdW": [0.15, 0.16, 10.6, 10.9, 11.1], "RPBE": [0.1, 0.16, 10.6, 10.9, 11.1], "bonds_at_the_saddle": "Si–I 4.33 Å", "log10_prefactor": 12.3}, {"step": "SiI2* + I* → SiI3*", "times": "8/3", "note": "Its lowest proposed path had no saddle. Any further barrier is the height of a pose on that path over the lowest one.", "rev-vdW-DF2": [0.58, 0.58, 6.7, 7.9, 8.7], "r²SCAN+rVV10": [0.69, 0.69, 5.5, 6.9, 7.9], "optB88-vdW": [8.0, 8.9, 9.6], "RPBE": [0.41, 0.41, 8.3, 9.0, 9.5], "log10_prefactor": 13.0}, {"step": "SiI3* + I* → SiI4*", "times": "8/3", "note": "In DFT further bonds parted beyond its top.", "rev-vdW-DF2": [0.12, 0.13, 11.3, 11.5, 11.7], "r²SCAN+rVV10": [0.23, 0.27, 9.8, 10.3, 10.6], "optB88-vdW": [0.09, 0.13, 11.2, 11.5, 11.7], "RPBE": [0.55, 0.56, 6.6, 7.7, 8.4], "bonds_at_the_saddle": "Si–I 3.12 Å", "log10_prefactor": 12.6}, {"step": "SiI4* → SiI4(g)", "times": "8/3", "rev-vdW-DF2": [3.47, 3.47, -19.6, -13.3, -9.0], "r²SCAN+rVV10": [3.54, 3.54, -20.4, -14.0, -9.5], "optB88-vdW": [3.48, 3.48, -19.7, -13.4, -9.0], "RPBE": [1.45, 1.45, 1.9, 4.5, 6.2], "log10_prefactor": 17.2}, {"step": "CoSi(s) + Si* → CoSi2(s)", "reaction_energy_eV": {"rev-vdW-DF2": -0.09, "r²SCAN+rVV10": -0.16, "optB88-vdW": -0.17, "RPBE": -0.09}}, {"step": "2 H* → H2*", "times": "5", "rev-vdW-DF2": [-0.21, 0.22, 11.6, 12.0, 12.3], "r²SCAN+rVV10": [-0.26, 0.16, 12.2, 12.5, 12.7], "optB88-vdW": [-0.2, 0.26, 11.1, 11.6, 11.9], "RPBE": [-0.21, 0.26, 11.1, 11.6, 11.9], "bonds_at_the_saddle": "H–H 1.97 Å", "log10_prefactor": 13.9}, {"step": "H2* → H2(g)", "times": "5", "rev-vdW-DF2": [0.66, 0.66, 8.5, 9.6, 10.3], "r²SCAN+rVV10": [0.83, 0.83, 6.6, 8.0, 9.0], "optB88-vdW": [0.59, 0.59, 9.2, 10.2, 10.8], "RPBE": [0.44, 0.44, 10.8, 11.5, 11.9], "log10_prefactor": 15.3}]}]}, "competing_reactions": {"fastest_steps_of_each_reactant_and_ligand": {"Co(tmeda)Cl2*": [{"step": "Co(tmeda)Cl2* → CoCl2* + tmeda*", "values": "as above"}, {"step": "Co(tmeda)Cl2* → Co(tmeda)Cl* + Cl*", "rev-vdW-DF2": [0.22, 0.22, 11.0, 11.5, 11.7], "r²SCAN+rVV10": [0.25, 0.25, 10.7, 11.2, 11.4], "optB88-vdW": [0.26, 0.26, 10.6, 11.2, 11.6], "RPBE": [0.07, 0.13, 11.3, 11.6, 11.7], "bonds_at_the_saddle": "Co–Cl 3.27 Å", "log10_prefactor": 13.4}, {"step": "Co(tmeda)Cl2* + Si* → Co(tmeda)Cl* + SiCl*", "rev-vdW-DF2": [0.19, 0.37, 8.8, 9.5, 10.0], "r²SCAN+rVV10": [0.28, 0.43, 8.2, 9.0, 9.6], "optB88-vdW": [0.22, 0.37, 8.8, 9.5, 10.0], "RPBE": [0.1, 0.3, 9.6, 10.2, 10.6], "bonds_at_the_saddle": "Co–Cl 3.67 Å, Cl–Si 2.16 Å", "log10_prefactor": 12.8}, {"step": "Co(tmeda)Cl2* → Co(tmeda)Cl2(g)", "rev-vdW-DF2": [3.72, 3.72, -17.7, -11.0, -6.3], "r²SCAN+rVV10": [3.18, 3.18, -12.0, -6.3, -2.3], "optB88-vdW": [3.66, 3.66, -17.1, -10.5, -5.9], "RPBE": [1.14, 1.14, 9.7, 11.6, 13.0], "log10_prefactor": 21.7}], "SiH2I2*": [{"step": "SiH2I2* → SiHI2* + H*, with no saddle by assumption", "values": "as above"}, {"step": "SiH2I2* → SiH2I* + I*", "rev-vdW-DF2": [0.1, 11.1, 11.3, 11.4], "r²SCAN+rVV10": [-0.58, 0.14, 10.7, 11.0, 11.2], "optB88-vdW": [-0.39, 0.09, 11.2, 11.4, 11.5], "RPBE": [-0.49, 0.12, 10.9, 11.1, 11.3], "bonds_at_the_saddle": "I–Si 3.36 Å", "log10_prefactor": 12.2}, {"step": "SiH2I2* → SiHI2* + H*", "rev-vdW-DF2": [-0.23, 0.61, 6.7, 7.8, 8.6], "r²SCAN+rVV10": [-0.28, 0.73, 5.3, 6.7, 7.6], "optB88-vdW": [-0.1, 0.56, 7.2, 8.2, 8.9], "RPBE": [-0.15, 0.61, 6.6, 7.7, 8.5], "bonds_at_the_saddle": "Si–H 2.95 Å", "log10_prefactor": 13.1}, {"step": "SiH2I2* → SiH2I2(g)", "rev-vdW-DF2": [2.5, 2.5, -9.2, -4.6, -1.5], "r²SCAN+rVV10": [2.73, 2.73, -11.6, -6.7, -3.2], "optB88-vdW": [2.39, 2.39, -8.0, -3.7, -0.7], "RPBE": [1.22, 1.22, 4.5, 6.6, 8.1], "log10_prefactor": 17.3}], "tmeda*": [{"step": "tmeda* → CH3N(CH2)CH2CH2N(CH3)CH3* + H*", "rev-vdW-DF2": [0.27, 0.78, 5.9, 7.1, 8.0], "r²SCAN+rVV10": [0.24, 0.77, 6.0, 7.2, 8.0], "optB88-vdW": [0.31, 0.88, 4.7, 6.2, 7.2], "RPBE": [0.29, 0.87, 4.9, 6.3, 7.3], "bonds_at_the_saddle": "C–H 1.52 Å", "log10_prefactor": 13.9}, {"step": "tmeda* → tmeda(g)", "values": "as above"}]}, "the_precursor_alone": {"about": "One dose and purge of the precursor on the clean face at 400 °C, in rev-vdW-DF2's simulation.", "gases_given_off_less_taken_up_per_nm2": {"Co(tmeda)Cl2(g)": -18, "tmeda(g)": 17, "SiCl4(g)": 7.3, "H2(g)": 5.3, "HCN(g)": 1.7, "C2H4(g)": 0.33, "C2H2(g)": 0.28}, "left_on_each_nm2": {"CoCl2*": 2.9, "Cl*": 0.23, "Co*": 0.12, "CN*": 0.069}, "one_of_its_routes": "Co(tmeda)Cl2(g) → CoCl2* + tmeda(g)", "steps": [{"step": "Co(tmeda)Cl2(g) → Co(tmeda)Cl2*", "values": "as above"}, {"step": "Co(tmeda)Cl2* → CoCl2* + tmeda*", "values": "as above"}, {"step": "tmeda* → tmeda(g)", "values": "as above"}]}, "by_thermodynamics": {"about": "Each reactant's most favourable overall reaction by itself or with the film, whatever its rate, among the calculated solids and this network's gases, by rev-vdW-DF2's free energy at 300 °C.", "Co(tmeda)Cl2": {"reaction": "5 CoSi(s) + Co(tmeda)Cl2(g) → 3 Co2Si(s) + 1/2 Si3N4(s) + 2 C(s) + 1/2 SiCl4(g) + 4 CH4(g)", "electronic energy, and free energy at 200, 300 and 400 °C with each gas at 1 bar, in eV": {"rev-vdW-DF2": [-5.23, -7.78, -8.22, -8.65], "r²SCAN+rVV10": [-5.0, -7.55, -7.98, -8.42], "optB88-vdW": [-5.68, -8.23, -8.67, -9.1], "RPBE": [-5.0, -7.55, -7.98, -8.42]}, "agreement": "The functionals agree on the sign at 300 °C, where they differ by up to 0.69 eV, or 8% of its mean size."}, "SiH2I2": {"reaction": "1/2 CoSi(s) + SiH2I2(g) → 1/2 CoSi2(s) + 1/2 SiI4(g) + H2(g)", "electronic energy, and free energy at 200, 300 and 400 °C with each gas at 1 bar, in eV": {"rev-vdW-DF2": [-0.2, -0.38, -0.41, -0.44], "r²SCAN+rVV10": [-0.19, -0.37, -0.4, -0.43], "optB88-vdW": [-0.16, -0.34, -0.37, -0.41], "RPBE": [-0.01, -0.19, -0.22, -0.25]}, "agreement": "The functionals agree on the sign at 300 °C, where they differ by up to 0.19 eV, or 54% of its mean size."}}, "decomposition_in_the_gas": {"method": "Single points in Gaussian bases in our DFT code, on PBE0-D3(BJ) structures, for the single steps that a search with the learned potential OrbMol-v2 found likeliest. Saddles have transition-state theory's rates, and bonds that break without one a ceiling, from rejoining at every collision. The rates are for 10 Pa of the vapour in 100 Pa of N2, and are forward ones alone, so less is lost where the products rejoin. Surfaces, chains and routes of several steps aren't counted, and can be far faster. Against 5 measured rates of silanes' and aluminium alkyls' eliminations at high pressure, the rates were off by a mean factor of 18.1 in ωB97M-V, 19.8 in PBE0-D3(BJ) and 86.0 in r²SCAN-D4. As free-energy barriers, in ωB97M-V, 8 differences between them of over 0.2 eV (0.68 on average) were 29% off, and 100% had the right sign. So ωB97M-V missed our pass mark (tenfold, with differences under 50% off and 85% right in sign). No transition metal's rate was checked, nor the slowing at low pressure. These rates aren't in the simulation.", "Co(tmeda)Cl2": {"fastest_at_400_°C": "Co(tmeda)Cl2 → CoCl2 + tmeda", "doubts": ["Some of these results are doubtful; see the notes after them."], "log10 of a ceiling on the calculated channels' forward rate per second at 200, 300 and 400 °C": {"ωB97M-V": [-4.8, -0.8, 2.1], "PBE0-D3(BJ)": [-4.5, -0.5, 2.3], "r²SCAN-D4": [-4.4, -0.4, 2.4], "ωB97M(2)": [-6.2, -1.9, 1.1], "CCSD(T)": [-8.2, -3.5, -0.3]}, "notes_on_the_results": {"doubts": ["ωB97M-V's energy of Co(tmeda)Cl2 → CoCl2 + tmeda is 30 kJ/mol below CCSD(T)'s 259 (both electronic), so the main value is unsure."]}}, "SiH2I2": {"fastest_at_400_°C": "SiH2I2 → SiHI + HI", "log10 of the calculated channels' forward rate per second at 200, 300 and 400 °C": {"ωB97M-V": [-13.2, -8.7, -5.7], "PBE0-D3(BJ)": [-14.2, -9.5, -6.2], "r²SCAN-D4": [-14.1, -9.3, -6.1], "ωB97M(2)": [-13.8, -9.3, -6.1], "CCSD(T)": [-13.5, -9.0, -5.8]}}}}, "simulated_growth": {"about": "Simulated every 25 °C. Growth is the metal's atoms a nm² in the last cycle, and counts from 0.15. It's unlimited, as in chemical vapour deposition, if it's over 30 or if a dose of the precursor by itself still deposits over a quarter as much after 200 to 1,900 s of it, on the shared steps, which lack any traps or routes that this cycle's add. That deposit may then still be changing, by tenfold or more. What one reactant deposits otherwise is named at about that share, and etching is a net loss of the metal. Such rates assume an endless supply of gas. Self-limited growth needn't be saturated, since the cycle may clear the residues that stop a reactant by itself. A window is where growth is self-limited, the metal's share of the deposit is within 9 at.% of the film's, the precursor doesn't go on depositing with its residues, and no foreign solid is named. One is named only if it's favoured at the end of every dose (in unlimited growth, of the precursor's), among the elements and the incomplete set of compounds, nearly all binary, that were calculated. The face also has to hold over one atom a nm² of each of its foreign elements, even if only in whole ligands, so a solid may be favoured within a window too. Of several, the one that gains most for each of its atoms is named, though another may be more stable. Where the cycles swing, and no solid passes that test in all of them, one that passes it in over half of them is named. Wherever growth passed those tests as self-limited, up to five cycles were also run with the precursor's dose 100 times as long, and likewise with that of any co-reactant with Al or Zn. The precursor's part of a deposit is its metal, and that co-reactant's is all the rest. Unless that part was then under 4.5 atoms a nm², or under 7.5 times the usual growth, whole runs followed with the dose 10 and 100 times as long, and one that swings gives its mean. A rise from one length to the next is steep if each usual dose's length adds over 0.15 atoms a nm², and over a quarter of the usual growth. Growth doesn't count as self-limited where that part passes 45 atoms a nm² (80 for the precursor on a metal, with a co-reactant of Si or B, or with one of Al or Zn where the precursor alone deposits under 0.15) with or after a steep rise, even if it then levels off. Where the hundredfold dose gave under 45, but over 13.5 and over 22.5 times the usual growth, a dose 1,000 times as long was run too, which counts only if its own rise is steep. All those runs start from the clean face, which a longer dose can poison sooner, so a rise can be missed. The amounts are given up to 400 °C, and not for the further runs. All four functionals put every checked deposition from a halide, a carbonyl or RuO4 too far uphill, by about half of its enthalpy's mean size, so a lack of growth, or etching, may be false even where they agree.", "doubt": "Any metal from the precursor by itself grows at this compound face's rates, though it would soon cover the face, so such growth may be false. As the precursor lands, a ligand already lets go of much of its hold on the metal, so its binding includes that, and its first barriers aren't those of the whole molecule. Whether a search finds such a form is partly chance, and can make similar precursors' binding differ by over 2 eV. The precursor's carbon has no sink in the model's main runs, so any that stays shuts the face, and limits the growth by assumption. A lack of deposition by the precursor alone, or a window's upper end, is therefore no sign that it's stable. In the other limit, if its carbon can also become graphite with no barrier, which may be too easy, the precursor alone first goes on depositing at 525 °C in rev-vdW-DF2. Only bare C atoms and chains become graphite, so any other fragments can jam the face, and delay that by over 100 K. At 125 °C in optB88-vdW the cycles don't settle, but swing, and their mean is given. Such swings need the model's uniform layer, and may not be real. Whether the film grows up to 400 °C in rev-vdW-DF2 is reversed if a metal atom can join or leave the film with one halogen, as at a kink. In rev-vdW-DF2 at 250 to 400 °C a dose converts or removes nearly all of the main solid in the one layer within reach, so with a deeper reach it might go on.", "rev-vdW-DF2": {"outcomes": {"50 to 125 °C": "no growth of CoSi", "150 to 225 °C": "self-limited growth, off the film's composition", "250 to 325 °C": "self-limited growth, off the film's composition; a dose converts or removes nearly all of the main solid within reach, so the amounts may depend on that assumed depth", "350 to 375 °C": "self-limited growth, off the film's composition, with solid C favoured; a dose converts or removes nearly all of the main solid within reach, so the amounts may depend on that assumed depth", "400 to 650 °C": "unlimited growth, off the film's composition, with solid C favoured; a dose converts or removes nearly all of the main solid within reach, so the amounts may depend on that assumed depth"}, "°C": [100, 150, 200, 250, 300, 350, 400], "Co in a cycle": [0.017, 0.62, 8.2, 23, 40], "Si in a cycle": [0.033, 28, 31, 46, 79], "Co from the precursor alone, with no sink for its carbon": [0, 0.019, 0.018, 0.01, 0, 0, 0], "Co from the precursor alone, if its residues can form solids, and its carbon graphite, with no barrier": [0, 0.018, 0.019, 0.012, 0, 0, 0], "atoms a nm² in a cycle with longer doses of Co(tmeda)Cl2": {"150 °C": {"times as long": [1, 10, 100], "Co": [0.62, 5.0, 5.9], "Si": [10, 12]}}, "C left in broken ligands by its first dose": [1.1, 2.1, 2.3, 2.2, 2.4, 2.5], "at_125_°C_where_the_cycles_give_no_growth": {"left_on_each_nm2": {"CoCl2*": 3.6}, "most_limiting_step": "CoCl* → Co* + Cl*, in the dose and purge of Co(tmeda)Cl2. Its barrier on the bare face is 0.80 eV. Made ten times faster both ways, it raises the growth a few cycles later from 0.094 to 0.34, the most of 16 tried that pile up no residue. Over the last 20 of 200 more cycles the mean growth is 0.34 with that haste, and 0.094 without. It makes a bare adatom, which real growth may not need."}}, "r²SCAN+rVV10": {"°C": [100, 150, 200, 250, 300, 350, 400], "Co in a cycle": [0, 0], "Si in a cycle": [0, 0], "Co from the precursor alone, with no sink for its carbon": [0, 0, 0.0057, 0.02, 0.025, 0, 0.0061], "Co from the precursor alone, if its residues can form solids, and its carbon graphite, with no barrier": [0, 0, 0.0057, 0.02, 0.025, 0, 0.0076], "atoms a nm² in a cycle with longer doses of Co(tmeda)Cl2": {"225 °C": {"times as long": [1, 10, 100], "Co": [0.65, 5.3], "Si": [1.3, 11]}}, "C left in broken ligands by its first dose": [0.54, 1.1, 1.3, 1.8, 2.5, 3.3], "at_200_°C_where_the_cycles_give_no_growth": {"most_limiting_step": "CoCl* → Co* + Cl*, in the dose and purge of SiH2I2. Its barrier on the bare face is 0.92 eV. Made ten times faster both ways, it raises the growth a few cycles later from 0.068 to 0.25, the most of 17 tried that pile up no residue. Over the last 20 of 200 more cycles the mean growth is 0.25 with that haste, and 0.068 without. It makes a bare adatom, which real growth may not need."}}, "optB88-vdW": {"outcomes": {"50 to 100 °C": "no growth of CoSi", "125 to 225 °C": "self-limited growth, off the film's composition", "250 to 350 °C": "self-limited growth, off the film's composition; a dose converts or removes nearly all of the main solid within reach, so the amounts may depend on that assumed depth", "375 to 650 °C": "unlimited growth, off the film's composition, with solid C favoured; a dose converts or removes nearly all of the main solid within reach, so the amounts may depend on that assumed depth"}, "°C": [100, 150, 200, 250, 300, 350, 400], "Co in a cycle": [0.035, 1.8, 8.3, 20, 26, 39], "Si in a cycle": [3.4, 28, 39, 52, 77], "Co from the precursor alone, with no sink for its carbon": [0, 0, 0.011, 0.011, 0, 0, 0], "Co from the precursor alone, if its residues can form solids, and its carbon graphite, with no barrier": [0, 0, 0.01, 0.0098, 0, 0, 0], "atoms a nm² in a cycle with longer doses of Co(tmeda)Cl2": {"125 °C": {"times as long": [1, 10, 100], "Co": [0.6, 4.9, 5.1], "Si": [9.8, 10]}}, "where_the_layer_swings_from_cycle_to_cycle_so_that_the_last_ones'_mean_is_given": "125 °C", "C left in broken ligands by its first dose": [0.0058, 0.12, 1.7, 1.9, 1.8, 1.6], "at_100_°C_where_the_cycles_give_no_growth": {"left_on_each_nm2": {"Si*": 13}, "most_limiting_step": "CoCl* → Co* + Cl*, in the dose and purge of Co(tmeda)Cl2. Its barrier on the bare face is 0.79 eV. Made ten times faster both ways, it raises the growth a few cycles later from 0.035 to 0.24, the most of 17 tried that pile up no residue. Over the last 20 of 200 more cycles the mean growth is 0.24 with that haste, and 0.035 without. It makes a bare adatom, which real growth may not need."}}, "RPBE": {"outcomes": {"50 to 125 °C": "self-limited growth, off the film's composition", "150 to 650 °C": "self-limited growth, off the film's composition; a dose converts or removes nearly all of the main solid within reach, so the amounts may depend on that assumed depth"}, "°C": [100, 150, 200, 250, 300, 350, 400], "Co in a cycle": [6.7, 13, 12, 11, 11, 15], "Si in a cycle": [13, 26, 25, 22, 23, 29, 30], "Co from the precursor alone, with no sink for its carbon": [0, 0, 0, 0, 0.01, 0, 0], "Co from the precursor alone, if its residues can form solids, and its carbon graphite, with no barrier": [0, 0, 0, 0, 0.01, 0, 0], "C left in broken ligands by its first dose": [0, 0, 0, 0, 0, 0, 0]}, "rev-vdW-DF2, if every adsorbate crowds every other": {"50 to 500 °C": "no growth of CoSi", "525 to 650 °C": "no growth of CoSi; the precursor by itself deposits more if its residues can form Co3C (which is unstable to its elements at 300 °C, and so stands for an impure film)"}, "rev-vdW-DF2, if a metal atom can join or leave the film with one halogen, as at a kink": {"75 to 125 °C": "self-limited growth, off the film's composition", "150 to 325 °C": "self-limited growth, off the film's composition; a dose converts or removes nearly all of the main solid within reach, so the amounts may depend on that assumed depth", "350 to 375 °C": "self-limited growth, off the film's composition, with solid C favoured; a dose converts or removes nearly all of the main solid within reach, so the amounts may depend on that assumed depth", "400 to 650 °C": "unlimited growth, off the film's composition, with solid C favoured; a dose converts or removes nearly all of the main solid within reach, so the amounts may depend on that assumed depth"}}, "one_simulated_cycle": {"about": "Cycle 23 of rev-vdW-DF2's simulation at 275 °C, on each nm². Only the largest amounts are given.", "doses": [{"dose": "Co(tmeda)Cl2", "gases_given_off_less_taken_up": {"Co(tmeda)Cl2(g)": -14, "tmeda(g)": 14, "SiHCl3(g)": 3.4, "SiCl2(g)": 1.9, "H2(g)": 1.8, "C2H4(g)": 0.2}, "left_after_its_purge": {"SiCl3*": 3.3, "CoCl2*": 2.3, "Cl*": 0.83, "C2*": 0.66, "CHNC*": 0.33, "CN*": 0.26}, "change_in_solids": {"CoSi(s)": 14, "CoSi2(s)": -5.0, "Co2Si(s)": 1.4}}, {"dose": "SiH2I2", "gases_given_off_less_taken_up": {"SiH2I2(g)": -16000, "H2(g)": 16000, "SiI2(g)": 16000, "SiI4(g)": 35, "SiClI3(g)": 3.5, "SiHCl3(g)": 2.3, "SiCl2(g)": 1.5}, "left_after_its_purge": {"Si*": 14}, "change_in_solids": {"CoSi2(s)": 19, "CoSi(s)": -14, "Co2Si(s)": -1.4}}]}, "simulated_window_up_to_400_°C": {"rev-vdW-DF2": "none", "r²SCAN+rVV10": "none", "optB88-vdW": "none", "RPBE": "none", "agreement": "No functional has one.", "rev-vdW-DF2, if every adsorbate crowds every other": "none", "rev-vdW-DF2, if a metal atom can join or leave the film with one halogen, as at a kink": "50 °C", "self-limited growth, without the window's other conditions": {"rev-vdW-DF2": "150 to 375 °C", "r²SCAN+rVV10": "225 to 400 °C", "optB88-vdW": "125 to 350 °C", "RPBE": "50 to 400 °C"}}}